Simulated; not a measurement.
{"formula": "MoPd12In3", "space_group": "P4/mmm", "property": "relaxed structure and formation energy", "method": {"name": "r²SCAN", "program": "dft", "known_error": "On alloys and other crystals with few anions or none in our tests, it missed measured formation enthalpies by 0.05 eV per atom and volumes by 1.5% on average. Its competing phases and elements may have used any of our builds. Put on one zero, their energies agreed within 0.13 meV per atom in nine of ten, but about one magnetic run in fifty ended in another state."}, "notes": ["A learned potential took the relaxation's first steps, and DFT finished it. No distortion of lower symmetry was looked for, except any that an order of spins or orbitals brings, so the crystal may be unstable against one.", "The hull is built from a list of measured and predicted phases of these elements, in the same method. Most of those were relaxed by a learned potential and then loosely by DFT, which in a few left the potential's cell as it was.", "In our tests the cohesive energies of 22 transition metals missed by 0.4 eV per atom on average, and a compound carries its elements' errors in proportion.", "The states at the Fermi level are averaged over about 0.1 eV.", "A label such as Pd1 counts that element's sites, in the structure's order.", "The formation energy is relative to bcc Mo, fcc Pd (ferromagnetic in r²SCAN, unlike the real metal; the moments lower that metal by about 10 meV per Pd atom) and tetragonal In.", "Our list of phases has no other structure of this formula, so none was compared.", "r²SCAN can give a metal moments that are too large, or that the real one lacks, and can choose the wrong order."], "caution": "Some of these results are doubtful; see the notes after them.", "structure": {"cell": {"a": 3.953, "c": 16.067}, "sites": [["Mo", "1a", 0, 0, 0], ["Pd", "1c", 0.5, 0.5, 0], ["Pd", "1d", 0.5, 0.5, 0.5], ["Pd", "2h", 0.5, 0.5, 0.2439], ["Pd", "4i", 0, 0.5, 0.1165], ["Pd", "4i", 0, 0.5, 0.3732], ["In", "1b", 0, 0, 0.5], ["In", "2g", 0, 0, 0.2504]], "relaxed_in": "r²SCAN", "before_relaxation": {"source": "a calculated one from the Alexandria database", "space_group": "P4/mmm", "cell": {"a": 3.996, "c": 16.182}, "sites": [["Mo", "1a", 0, 0, 0], ["Pd", "1c", 0.5, 0.5, 0], ["Pd", "1d", 0.5, 0.5, 0.5], ["Pd", "2h", 0.5, 0.5, 0.2441], ["Pd", "4i", 0, 0.5, 0.1163], ["Pd", "4i", 0, 0.5, 0.3731], ["In", "1b", 0, 0, 0.5], ["In", "2g", 0, 0, 0.2504]]}}, "values": {"formation_energy_eV_per_atom": -0.383, "energy_above_hull_meV_per_atom": 15, "cohesive_energy_eV_per_atom": 4.26, "band_gap_eV": 0.0, "states_at_fermi_level_per_eV_per_atom": 0.45, "unenhanced_sommerfeld_coefficient_mJ_per_K2_per_mol_of_atoms": 1.07, "density_g_per_cm3": 11.36, "volume_Å3_per_atom": 15.69, "magnetic_order": "ferromagnetic", "kind_of_order_is_decided_in_this_method": false, "net_moment_μB_per_formula_unit": 0.7, "dimensions_of_bonding": 3, "is_polar": false, "nearest_neighbours_Å": {"Mo–Pd": 2.72, "Pd–Pd": 2.72, "Pd–In": 2.79}, "neighbours": {"Mo": "12 Pd (8 at 2.72 and 4 at 2.80 Å) [cuboctahedron]", "Pd1": "8 Pd at 2.72 Å and 4 Mo at 2.80 Å [cuboctahedron]", "Pd2, Pd3 and Pd5": "4 In at 2.79 to 2.84 Å and 8 Pd at 2.80 to 2.87 Å [cuboctahedron]", "Pd4": "2 Mo at 2.72 Å, 8 Pd (2 at 2.72, 4 at 2.80 and 2 at 2.85 Å) and 2 In at 2.92 Å [cuboctahedron]", "In1 and In2": "12 Pd at 2.79 to 2.92 Å [cuboctahedron]"}, "shortest_distances_of_other_pairs_Å": {"Mo–Mo": 3.95, "In–In": 3.95}, "lowest_mixture_of_other_formulas": [{"formula": "Pd3In", "space_group": "I4/mmm", "share_of_atoms": 0.75, "formation_energy_eV_per_atom": -0.503, "structure_is_from": "the Materials Project"}, {"formula": "MoPd2", "space_group": "Immm", "share_of_atoms": 0.156, "formation_energy_eV_per_atom": -0.079, "structure_is_from": "the Materials Project"}, {"formula": "MoPd8", "space_group": "I4/mmm", "share_of_atoms": 0.094, "formation_energy_eV_per_atom": -0.092, "structure_is_from": "Alexandria"}], "energy_above_that_mixture_meV_per_atom": 15}, "notes_on_the_results": {"notes": ["The magnetic order is undecided, since the lowest states are too close to rank with confidence."]}, "run_times": {"relaxation_and_ground_state": ["The learned potential PET-MAD, first guess at the structure, which DFT may not use (16 atoms): 12 s on 4 vCPUs (Intel Xeon).", "r²SCAN single point, 2 runs (16 atoms): 16 s (196 k-points, light settings) and 21 s (32 k-points, spin-polarised) on 4 vCPUs.", "r²SCAN single point, 9 runs (spin-polarised): from 10 s (16 atoms, 256 k-points, light settings) to 93 s (32 atoms, 576 k-points) on 16 vCPUs (AMD EPYC), summing to 5.1 min.", "r²SCAN relaxation (16 atoms, 196 k-points, spin-polarised, 4 steps): 20 s on 16 vCPUs (AMD EPYC).", "r²SCAN single point, 2 runs (32 atoms, 128 k-points, spin-polarised, light settings): 1.7 to 2.0 min each on 16 vCPUs (AMD EPYC).", "r²SCAN single point with band energies (16 atoms, 1,152 k-points, bands at 111 k-points, spin-polarised): 66 s on 16 vCPUs (AMD EPYC).", "Together these used 2.8 vCPU-hours."]}}